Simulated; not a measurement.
{"formula": "CuSbSe2", "space_group": "Pnma", "property": "point defect", "of": {"defect": "N on Se's site", "site": ["Se", "4c", 0.1213, 0.25, 0.3236]}, "method": {"name": "HSE06 supercell at one k-point, with the atoms held where r²SCAN+rVV10 left them after a search in PBEsol, and corrected for its size", "program": "VASP 6.6.1, with our DFT code for the band gap and the permittivities, and pydefect 0.10.1 for the correction", "known_error": "Only two deep acceptors' levels were checked, which were 0.06 and 0.13 eV deeper than measured."}, "notes": ["Only the nearest neighbours are listed, so longer bonds may be left out.", "The remaining notes are on the crystal's structure and ground state.", "r²SCAN+rVV10 puts Cu's and Ag's filled d levels too high, so such a compound's gap is typically 0.6 to 1.1 eV too narrow, and can close."], "caution": "Some of these results are doubtful; see the notes after them.", "structure": {"cell": {"a": 6.347, "b": 3.969, "c": 14.923}, "sites": [["Cu", "4c", 0.2462, 0.25, 0.1716], ["Sb", "4c", 0.2749, 0.25, 0.9404], ["Se", "4c", 0.1213, 0.25, 0.3236], ["Se", "4c", 0.3756, 0.25, 0.5972]], "relaxed_in": "r²SCAN+rVV10", "starting_structure": "a calculated one from the Materials Project"}, "values": {"host_band_gap_eV": 1.21, "stable_charges": [0, -1], "transition_levels": [{"charges": "0/-1", "above_valence_band_eV": null, "below_conduction_band_eV": null}]}, "ground_state": {"method": "r²SCAN+rVV10", "program": "our DFT code", "energy_above_hull_meV_per_atom": 0, "magnetic_order": "none"}, "notes_on_the_results": {"notes": ["Charges from +1 to −1 were calculated, in a supercell of 64 atoms whose images lie 10.2 Å apart. There, at one mean-value k-point, away from Γ, VASP relaxed nine defect structures with PBEsol, and then, with r²SCAN+rVV10, the best at each charge that the defect held. A relaxation stops, often at its first step in the second functional, once it is predicted to gain under 4 meV more in the first or 8 meV in the second, and that gain is counted. One that runs out of steps may have up to 50 meV left. The size correction (after Kumagai and Oba) uses a static permittivity of 16 to 55 by axis. Of two sites it is on the one that is lowest at a charge of −1, by 0.18 eV in PBEsol. Its other charges were started only there, and on another site its levels may differ.", "VASP then ran HSE06 on two of the defect's structures and on the perfect cell, with the atoms held. Those are the states that were stable in r²SCAN or might become so, and the hybrid hasn't tested any other charge. The valence-band top is the perfect cell's highest level, moved by r²SCAN's step from its k-point to the true top, and the gap of 1.2 eV is HSE06's by our DFT code. These values leave out spin–orbit coupling, which narrows the ground state's gap by 0.04 eV.", "A carrier is widely spread in the hybrid. In so small a cell its exchange with itself and the size correction then make its level too deep, so that isn't settled. In our tests such acceptors came out 0.15 to 0.35 eV deeper than measured.", "As the Fermi level rises through the gap, the defect's charge goes from 0 to −1. (0/−1) isn't settled, and came out 0.04 eV above the valence-band top and 1.17 eV below the conduction-band bottom. No positive state was found to be stable in the gap.", "Counting from the valence-band top, the study from r²SCAN+rVV10's energies, in the same gap, has (0/−1) shallow, about 0.024 eV from the valence-band top by a hydrogen-like model.", "At a charge of −1, it has 2 Cu at 1.94 to 2.00 Å and 2 Sb at 2.12 Å, where Se had 2 Cu at 2.39 Å and 2 Sb at 2.72 Å, and lies 0.3 Å off the site. At a charge of 0, with one unpaired electron and 40% of the atoms' spin on three Cu, one N and four Se, it has 2 Cu at 1.93 to 1.99 Å and 2 Sb at 2.12 Å, where Se had 2 Cu at 2.39 Å and 2 Sb at 2.72 Å, and lies 0.3 Å off the site.", "At a charge of −1, HSE06 leaves a force of 0.9 eV/Å, net of any in the perfect cell, on an atom, so that state might gain up to some tenths of an eV by relaxing. At a charge of 0 a carrier has a wide orbital, which in so small a cell gains up to 0.09 eV too much by exchange with itself, so it may be bound that much less."]}, "run_times": {"this_property": ["Our DFT code, r²SCAN single point, 2 runs (16 atoms): 11 s (24 k-points) and 31 s (112 k-points) on 4 vCPUs (AMD EPYC).", "Our DFT code, r²SCAN single point with band energies, 3 runs (16 atoms, 72 k-points): from 9 s (bands at 32 k-points) to 17 s (bands at 95 k-points) on 16 vCPUs (AMD EPYC), summing to 36 s.", "Our DFT code, r²SCAN single point with band energies, 2 runs (16 atoms): 22 s (72 k-points, bands at 6 k-points) and 24 s (64 k-points, bands at 4 k-points) on 4 vCPUs (AMD EPYC).", "Our DFT code, HSE06 single point with band energies (16 atoms, 64 k-points, bands at 3 k-points): 3.3 min on 32 vCPUs (AMD EPYC).", "Our DFT code, HSE06 single point (16 atoms, 64 k-points): 2.2 min on 32 vCPUs (AMD EPYC).", "Our DFT code, r²SCAN DFPT Γ-point phonons, permittivity and Born charges with their ground state (16 atoms, 72 k-points, 200-point k-mesh for the density and further k-points of its own for the field's response): 6.0 min on 16 vCPUs (AMD EPYC).", "pydefect, finite-size charge corrections, 9 runs: 2 to 3 s each on 4 vCPUs (AMD EPYC), summing to 25 s.", "Its runs, timed or not, include those on the perfect crystal, and the semilocal search for the defect's structures."]}}